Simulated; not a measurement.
{"formula": "BiSnSbO6", "space_group": "P312", "property": "point defect", "of": {"defect": "Al on Sn's site"}, "method": {"name": "r²SCAN supercell at one k-point, searched from several starting structures in PBEsol, relaxed in VASP, given its energies by single points in our DFT code, corrected for its size, and set against HSE06's band edges", "program": "VASP 6.6.1 for the supercells' structures, with our DFT code for their energies, our DFT code for the band edges and the permittivity, and pydefect 0.10.1 for the correction", "known_error": "Twenty-four acceptors' levels were 0.26 eV from measured ones on average, and mostly too deep, and localised holes were up to 0.8 eV too deep; formation energies were 0.5 eV off for Schottky and Frenkel pairs, nearly all in halides, and a like calculation of neutral oxygen vacancies was 0.8 eV off. All those tests but the oxygen vacancies' had VASP's energies for the supercells, and not our DFT code's. The cells weren't relaxed again in our DFT code, which would usually change the energies only slightly. A capture's relaxation and emission peak are more sensitive to that."}, "notes": ["Charges from +1 to −1 were calculated, in a supercell of 72 atoms whose images lie 9.9 Å apart. There, at one mean-value k-point, away from Γ, VASP relaxed nine defect structures with PBEsol, and then, with r²SCAN, the best at each charge that the defect held. A relaxation stops, often at its first step in the second functional, once it is predicted to gain under 4 meV more in the first or 8 meV in the second, and that gain is counted. One that runs out of steps may have up to 50 meV left. The size correction (after Kumagai and Oba) uses a static permittivity of 23 to 25 by axis.", "Only the nearest neighbours are listed, so longer bonds may be left out. In such a compound of Bi, HSE06's gap may be too wide as well as too narrow, and the levels' depths err with it. The edges' error also passes into the formation energies of charged states, and of those with a shallow or localised carrier.", "The remaining notes are on the crystal's structure and ground state.", "With spin–orbit coupling a gap in r²SCAN is usually too narrow, so it needn't be nearer the real one than the gap without."], "caution": "Some of these results are doubtful; see the notes after them.", "values": {"host_band_gap_eV": 3.45, "stable_charges": [0, -1], "further_charges_may_be_stable": true, "transition_levels": [{"charges": "0/-1", "above_valence_band_eV": 0.24, "below_conduction_band_eV": 3.21, "kind": "hole localised at the defect"}], "formation_energy_with_fermi_level_at_valence_band_top_eV": {"+1": null, "0": 1.55, "-1": 1.79}, "formation_energy_with_fermi_level_in_mid_gap_eV": 0.06, "growth_for_these_energies": {"favours_the_defect": "most", "chemical_potentials_from_elements_at_0_K_eV": {"Al": -6.62, "Sn": -3.41}, "in_equilibrium_with": ["the phases into which the crystal would decompose, in its place", "O₂ gas at 1000 K and 1 bar", "solid SnO₂ from the Materials Project", "solid Al₂O₃ from the Materials Project"]}, "unpaired_electrons": {"0": 1, "-1": 0}, "capture_of_a_carrier": {"charge_before": 0, "captures": "electron", "zero_phonon_line_eV": 3.21, "relaxation_energy_eV": 1.22, "mean_phonon_energy_meV": 53, "huang_rhys_factor": 22.8, "classical_barrier_to_nonradiative_capture_eV": 0.82, "emission_peak_if_radiative_eV": 1.99, "emission_width_at_300_K_eV": 0.68}}, "structure": {"cell": {"a": 5.357, "c": 4.965}, "sites": [["Bi", "1a", 0, 0, 0], ["Sn", "1d", "1/3", "2/3", 0.5], ["Sb", "1f", "2/3", "1/3", 0.5], ["O", "6l", 0.3697, 0.01, 0.2791]], "relaxed_in": "r²SCAN", "starting_structure": "a calculated one, made by putting other elements into a structure from the Materials Project or the Crystallography Open Database and relaxing it with the learned potential PET-OMat"}, "ground_state": {"method": "r²SCAN", "program": "our DFT code", "energy_above_hull_meV_per_atom": 30, "magnetic_order": "none"}, "notes_on_the_results": {"notes": ["Aligned by the mean electrostatic potential, HSE06's valence-band top lies 0.48 eV below r²SCAN's, and its conduction-band bottom 0.21 eV above r²SCAN's, whose gap is 2.76 eV with the supercell's settings. These values leave out spin–orbit coupling, which narrows the ground state's gap by 0.39 eV. Unless it is said below, a deep level stays put while those edges move, so its depth changes by that edge's shift.", "The formation energies and levels are from single points in our DFT code with r²SCAN, at the same k-point, on the structures that VASP relaxed: the perfect cell's and the defect's at charges of +1 and −1, and also as the trapped hole distorts it. The elements' energies are our DFT code's too, as the chemical potentials are. The structures, the spins, the orbitals that decide which states count and the relaxation that follows a capture are VASP's. So are r²SCAN's own gap and band edges above.", "At the level (0/−1) the hole is localised on a pair of O that were 2.80 Å apart. Its energy is taken from the orbital that it empties, in the distorted cell with that orbital filled, since r²SCAN would spread it out, and moves with the valence-band top from r²SCAN to HSE06. It isn't known whether the defect can turn positive, since no starting structure put a second hole into the first one's distortion.", "At a charge of −1, it has 6 O at 1.94 Å, where Sn had 6 O at 2.07 Å. At a charge of 0 the defect has the localised hole. It is shared by two O, which close from 2.80 to 2.46 Å and hold 53% and 36% of its orbital.", "These energies put the crystal 30 meV per atom above its competing phases of other formulas, which is within the functional's error, so it is taken as level with them, which narrows the chemical potentials' range or fixes them.", "At a charge of 0 the defect can capture an electron from the conduction-band bottom, which frees 3.21 eV. The atoms then move, by 4.2 amu^½ Å in mass-weighted distance, and give 1.22 eV to phonons, so the emission peaks at 1.99 eV. Of that relaxation, 0.35 eV is the correction for the cell's size, mostly for the ions' polarisation beyond it. The motion and its forces are only those within the cell. By the forces that set off that motion, the phonons' mean energy is 53 meV, and so the Huang–Rhys factor is 23. That makes the band 0.60 eV wide at half its height in the cold, and 0.68 eV at 300 K. The two states' parabolas cross 0.82 eV up, which is the classical barrier to capture without light. Any error in HSE06's gap passes into these energies. Stiff modes rule the phonons' mean energy, so the Huang–Rhys factor is a lower bound. In our tests in GaN, this method's emission peaks were 0.15 to 0.9 eV too low.", "O₂ is taken as no richer than at 1000 K and 1 bar, and all else is at 0 K. With the Fermi level less than 1.66 eV below the conduction-band bottom its energy is below zero, so it would form until it had pushed the Fermi level back.", "Another form of this crystal is 1 meV per atom lower, so this one may be unstable to a distortion that this supercell can't hold.", "With two or more holes, this defect may have a lower structure than the search found, since two O atoms can then bond, and not every pair was tried. So the values that this is likeliest to change aren't given, and the others are for the structures that were found.", "The remaining notes are on the crystal's structure and ground state.", "Without spin–orbit coupling, a wide gap in r²SCAN of an oxide of Bi is typically within about 10% of the measured edge of absorption."]}, "run_times": {"this_property": ["Our DFT code, r²SCAN single point (9 atoms, 96 k-points): 7 s on 4 vCPUs (AMD EPYC).", "Our DFT code, HSE06 single point with band energies (9 atoms, 96 k-points, bands at 2 k-points): 46 s on 16 vCPUs (Intel Xeon).", "Our DFT code, r²SCAN single point with band energies (9 atoms, 150 k-points, bands at 4 k-points): 14 s on 4 vCPUs (Intel Xeon).", "Our DFT code, r²SCAN DFPT Γ-point phonons, permittivity and Born charges with their ground state (9 atoms, 96 k-points, further k-points of its own for the field's response): 39 s on 16 vCPUs (Intel Xeon).", "pydefect, finite-size charge corrections, 15 runs: 2 to 4 s each on 4 vCPUs (AMD EPYC), summing to 47 s.", "Our DFT code, r²SCAN single point, 4 runs (72 atoms, 1 k-point): from 22 s to 65 s (both of those: charged cell) on 4 vCPUs (Intel Xeon), summing to 2.8 min.", "Our DFT code, r²SCAN single point with band energies (9 atoms, 150 k-points, bands at 18 k-points): 10 s on 4 vCPUs (Intel Xeon).", "Its runs, timed or not, include those on the perfect crystal, and any on an element, but not those behind its hull of competing phases."]}}